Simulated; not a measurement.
{"formula": "Sr8PtSi2O14", "space_group": "C2", "property": "point defect", "of": {"defect": "O vacancy", "site": ["O", "4c", 0.0383, 0.5033, 0.7598]}, "method": {"name": "r²SCAN supercell at one k-point, searched from several starting structures in PBEsol, corrected for its size, and set against HSE06's band edges", "program": "VASP 6.6.1, with our DFT code for the band edges and the permittivity, and pydefect 0.10.1 for the correction", "known_error": "Seven anion vacancies' levels were 0.6 eV from measured ones on average; formation energies were 0.5 eV off for Schottky and Frenkel pairs, nearly all in halides, and a like calculation of neutral oxygen vacancies was 0.8 eV off."}, "notes": ["O₂ is taken as no richer than at 1000 K and 1 bar, and all else is at 0 K.", "In such a compound of Pt, HSE06's gap may be too wide as well as too narrow, and the levels' depths err with it. The edges' error also passes into the formation energies of charged states, and of those with a shallow or localised carrier.", "The remaining notes are on the crystal's structure and ground state.", "In our tests on compounds of Rh, Ir, Pd, Pt or Au with oxygen or a halogen, the gap in r²SCAN was typically 30 to 50% narrower than HSE06's, which may itself be too wide."], "caution": "Some of these results are doubtful; see the notes after them.", "structure": {"cell": {"a": 18.93, "b": 5.729, "c": 7.183, "beta": 110.54}, "sites": [["Sr", "4c", 0.0225, 0, 0.8007], ["Sr", "4c", 0.0924, 0.4808, 0.4596], ["Sr", "4c", 0.167, 0.5014, 0.9956], ["Sr", "4c", 0.1852, 0.9958, 0.292], ["Pt", "2a", 0, 0.5003, 0], ["Si", "4c", 0.1712, 0.9787, 0.7063], ["O", "4c", 0.0383, 0.5033, 0.7598], ["O", "4c", 0.0802, 0.261, 0.1414], ["O", "4c", 0.0799, 0.7381, 0.1406], ["O", "4c", 0.0874, 0.0205, 0.541], ["O", "4c", 0.1737, 0.0283, 0.9315], ["O", "4c", 0.1974, 0.7086, 0.6965], ["O", "4c", 0.2302, 0.1551, 0.6565]], "relaxed_in": "r²SCAN", "starting_structure": "a calculated one from the Materials Project"}, "values": {"host_band_gap_eV": 4.03, "stable_charges": [1, 0], "further_charges_may_be_stable": true, "transition_levels": [{"charges": "+1/0", "above_valence_band_eV": 1.09, "below_conduction_band_eV": 2.94}], "formation_energy_with_fermi_level_at_valence_band_top_eV": {"+1": 0.4, "0": 1.49}, "formation_energy_with_fermi_level_in_mid_gap_eV": 1.49, "growth_for_these_energies": {"favours_the_defect": "most", "chemical_potentials_from_elements_at_0_K_eV": {"O": -1.78}, "in_equilibrium_with": ["elemental Pt", "solid Sr₄PtO₆ from the Materials Project", "solid SrO from the Materials Project"]}, "opposite_growth": {"chemical_potentials_from_elements_at_0_K_eV": {"O": -1.1}, "in_equilibrium_with": ["O₂ gas at 1000 K and 1 bar"], "adds_to_formation_energy_eV": 0.68}, "unpaired_electrons": {"+1": 1, "0": 0}, "capture_of_a_carrier": {"charge_before": 1, "captures": "electron", "zero_phonon_line_eV": 2.94, "relaxation_energy_eV": 0.85, "mean_phonon_energy_meV": 64, "huang_rhys_factor": 13.3, "classical_barrier_to_nonradiative_capture_eV": 1.28, "emission_peak_if_radiative_eV": 2.09, "emission_width_at_300_K_eV": 0.6}}, "ground_state": {"method": "r²SCAN", "program": "our DFT code", "energy_above_hull_meV_per_atom": 3, "magnetic_order": "none"}, "notes_on_the_results": {"notes": ["Charges from +2 to 0 were calculated, in a supercell of 100 atoms whose images lie 10.1 Å apart. There, at one mean-value k-point, away from Γ, VASP relaxed nine defect structures with PBEsol, and then, with r²SCAN, the best at each charge that the defect held. A relaxation stops, often at its first step in the second functional, once it is predicted to gain under 4 meV more in the first or 8 meV in the second, and that gain is counted. One that runs out of steps may have up to 50 meV left. The size correction (after Kumagai and Oba) uses a static permittivity of 12.1 to 19.3 by axis. Of three sites it is on the one that is lowest at a charge of +2, by 1.49 and 1.49 eV in PBEsol. Its other charges were started only there, and on another site its levels may differ. Of the seven sites that O has, only three were calculated.", "Aligned by the mean electrostatic potential, HSE06's valence-band top lies 0.89 eV below r²SCAN's, and its conduction-band bottom 0.47 eV above r²SCAN's, whose gap is 2.67 eV with the supercell's settings. These values leave out spin–orbit coupling, which narrows the ground state's gap by 0.10 eV. Unless it is said below, a deep level stays put while those edges move, so its depth changes by that edge's shift.", "At a charge of +1, with one unpaired electron and 54% of the atoms' spin on one Pt, its nearest Pt (at first 2.09 Å away) moves about 0.25 Å inwards, and its 2 nearest Sr (at first 2.43 Å away) move about 0.1 Å outwards. At a charge of 0, its nearest Pt (at first 2.09 Å away) moves about 0.3 Å inwards, and its 2 nearest Sr (at first 2.43 Å away) move about 0.1 Å outwards.", "These energies put the crystal 3 meV per atom above its competing phases of other formulas, which is within the functional's error, so it is taken as level with them, which narrows the chemical potentials' range or fixes them.", "At a charge of +1 the defect can capture an electron from the conduction-band bottom, which frees 2.94 eV. The atoms then move, by 2.3 amu^½ Å in mass-weighted distance, and give 0.85 eV to phonons, so the emission peaks at 2.09 eV. Of that relaxation, 0.37 eV is the correction for the cell's size, mostly for the ions' polarisation beyond it. The motion and its forces are only those within the cell. By the forces that set off that motion, the phonons' mean energy is 64 meV, and so the Huang–Rhys factor is 13. That makes the band 0.55 eV wide at half its height in the cold, and 0.60 eV at 300 K. The two states' parabolas cross 1.3 eV up, which is the classical barrier to capture without light. Any error in HSE06's gap passes into these energies. Stiff modes rule the phonons' mean energy, so the Huang–Rhys factor is a lower bound. The electron is taken from its band's edge, though by this method it first traps itself in this crystal, by 1.55 eV, which would lower the zero-phonon line by as much. In our tests in GaN, this method's emission peaks were 0.15 to 0.9 eV too low.", "No run was made at a negative charge, since the search stops where PBEsol shows no level of the defect's own for more electrons, so such a state isn't ruled out.", "With the Fermi level at the valence-band top, the formation energy is 1.75 eV at a charge of +2. By these runs that charge is never stable, and in a larger cell the defect may not keep it."]}, "run_times": {"this_property": ["Our DFT code, r²SCAN single point (25 atoms, 24 k-points): 17 s on 4 vCPUs (AMD EPYC).", "Our DFT code, HSE06 single point with band energies (25 atoms, 36 k-points, bands at 3 k-points): 3.5 min on 16 vCPUs (AMD EPYC).", "Our DFT code, r²SCAN single point with band energies (25 atoms, 48 k-points, bands at 4 k-points): 38 s on 4 vCPUs (AMD EPYC).", "Our DFT code, r²SCAN DFPT Γ-point phonons, permittivity and Born charges with their ground state (25 atoms, 48 k-points, further k-points of its own for the field's response): 2.1 min on 16 vCPUs (AMD EPYC).", "pydefect, finite-size charge corrections, 10 runs: 2 to 3 s each on 4 vCPUs, summing to 21 s.", "Its runs, timed or not, include those on the perfect crystal, and any on an element, but not those behind its hull of competing phases."]}}